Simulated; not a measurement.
{"formula": "RaBi2F12", "space_group": "P1", "property": "spin–orbit splittings at the band edges", "method": {"name": "r²SCAN with spin–orbit coupling", "program": "dft", "known_error": "In our tests on 11 semiconductors with no atom heavier than tellurium, r²SCAN's split-off energies were typically 5% under the measured ones (in Carrier and Wei, arXiv:cond-mat/0403409), while its gaps are usually too narrow, and its spin splittings have had only one test against measurement (Sakano et al., arXiv:1205.3005)."}, "notes": ["The bands, and so the gap, were made self-consistent with spin–orbit coupling, with no atom moved.", "Coordinates of k are in the reciprocal axes of the conventional cell.", "The remaining notes are on the crystal's structure and ground state.", "Nearly all the compounds of Ra from which the hull is built are copies of like elements' compounds, so a missing competing phase is likelier than usual.", "The gap of a halide in r²SCAN is typically 25 to 35% too narrow, by our tests."], "caution": "The crystal's structure or ground state is in some doubt; see the notes after the results.", "structure": {"cell": {"a": 5.374, "b": 6.29, "c": 9.32, "alpha": 69.79, "beta": 73.78, "gamma": 59.83}, "sites": [["Ra", "1a", 0, 0, 0], ["Bi", "1a", 0.2754, 0.3112, 0.2568], ["Bi", "1a", 0.354, 0.5298, 0.6461], ["F", "1a", 0.0647, 0.1697, 0.4382], ["F", "1a", 0.1884, 0.6338, 0.2996], ["F", "1a", 0.1904, 0.3516, 0.8487], ["F", "1a", 0.2929, 0.7787, 0.7599], ["F", "1a", 0.407, 0.2628, 0.5553], ["F", "1a", 0.3691, 0.0455, 0.1445], ["F", "1a", 0.4694, 0.4564, 0.0496], ["F", "1a", 0.5545, 0.6791, 0.4592], ["F", "1a", 0.6901, 0.101, 0.2944], ["F", "1a", 0.7316, 0.2943, 0.7376], ["F", "1a", 0.919, 0.5302, 0.1463], ["F", "1a", 0.9492, 0.7476, 0.6018]], "relaxed_in": "r²SCAN", "starting_structure": "a guess, made by putting other elements into another crystal's structure, with its cell estimated from like compounds, by learned potentials and a fit to DFT's volumes"}, "values": {"r²SCAN_gap_without_the_coupling_eV": 3.23, "r²SCAN_gap_with_the_coupling_eV": 3.26, "valence_top_at": "near k = (0.48, 0.46, 0.02)", "conduction_bottom_at": "Γ", "valence_spin_splitting_meV": 2, "valence_spin_splitting_coefficient_α_eV_Å": "under 0.05", "conduction_spin_splitting_meV": 0, "conduction_spin_splitting_coefficient_α_eV_Å": "under 0.05"}, "ground_state": {"method": "r²SCAN", "program": "dft", "energy_above_hull_meV_per_atom": 0, "magnetic_order": "none"}, "notes_on_the_results": {"notes": ["Without the coupling, neither edge is a threefold level that lies clear of the other bands, so no split-off energy is given.", "Spins at the valence edge: the band's two branches lie 1.9 meV apart. The edge lies 0.052 Å⁻¹ from the zone-boundary point k = (0.5, 0.5, 0), where time reversal makes them meet, and under 1 meV higher than the band there. Near that point they have no splitting that is linear in k, or one with a coefficient under 0.05 eV Å. The fit gives about 0.026, which is too small to be resolved here.", "Spins at the conduction edge: the band's two branches lie within 1 meV of each other. Near Γ they have no splitting that is linear in k, or one with a coefficient under 0.05 eV Å. The fit gives about 0.026, which is too small to be resolved here.", "The remaining notes are on the crystal's structure and ground state.", "The crystal's relaxation moved far from the starting structure."]}, "run_times": {"this_property": ["r²SCAN+SOC single point with band energies (15 atoms, 48 k-points, with a search for the band edges over many further k-points): 12 min on 16 vCPUs (Intel Xeon)."]}}